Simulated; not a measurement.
{"formula": "Ca3Ag8", "space_group": "Im-3m", "property": "electric field gradients and quadrupole couplings", "method": {"name": "r²SCAN", "program": "dft", "known_error": "In our tests on 74 crystals, 83 quadrupole couplings of various elements lay typically 10% from the measured ones, and within 25% four times in five, though small ones can be far off."}, "notes": ["The gradients are for atoms at rest. Vzz is the tensor's principal value of largest size. A coupling is the size of eQVzz/h, for the isotope's tabulated quadrupole moment Q (Stone, IAEA, INDC(NDS)-0833, 2021). A site's number counts its element's sites in the structure's order."], "caution": "Some of these results are doubtful; see the notes after them.", "structure": {"cell": {"a": 9.919}, "sites": [["Ca", "12e", 0.2825, 0, 0], ["Ag", "8c", 0.25, 0.25, 0.25], ["Ag", "24h", 0, 0.3393, 0.3393]], "relaxed_in": "r²SCAN", "starting_structure": "a calculated one from the Materials Project"}, "values": {"sites": {"Ca": {"Vzz_1e21_V_per_m2": 0.6, "asymmetry": 0.0, "Vzz_axis": "along ⟨100⟩", "isotope": "43Ca", "quadrupole_coupling_size_MHz": 0.596, "highest_NQR_line_MHz": 0.128}, "Ag1": {"Vzz_1e21_V_per_m2": 8.94, "asymmetry": 0.0}, "Ag2": {"Vzz_1e21_V_per_m2": 8.74, "asymmetry": 0.33}}}, "ground_state": {"method": "r²SCAN", "program": "dft", "energy_above_hull_meV_per_atom": 38, "magnetic_order": "none"}, "notes_on_the_results": {"notes": ["At Ca, a coarser mesh of k-points changes the gradient by 14%.", "Among the atoms of Ca, Vzz lies along 3 different directions.", "At Ag1 and Ag2, a coarser mesh of k-points may change the gradient by up to a quarter, or by 0.04 × 10²¹ V/m² where it is small."]}, "run_times": {"this_property": ["r²SCAN single point with electric field gradients (22 atoms, 8×8×8 k-mesh): 16 s on 16 vCPUs (AMD EPYC).", "r²SCAN single point with electric field gradients (22 atoms, 6×6×6 k-mesh): 39 s on 4 vCPUs (AMD EPYC).", "Together these used 6.9 vCPU-minutes."]}}